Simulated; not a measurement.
{"formula": "C15H8FNO2", "space_group": "P-1", "property": "relaxed structure and formation energy", "method": {"name": "r²SCAN+rVV10", "program": "dft", "known_error": "On molecular and organic crystals with hydrogen in our tests, none with a Hubbard U, it put 14 formation energies 0.1 eV per atom below their measured enthalpies, and made volumes 5% too small, on average. Its competing phases and elements may have used any of our builds. Put on one zero, their energies agreed within 0.13 meV per atom in nine of ten, but about one magnetic run in fifty ended in another state."}, "notes": ["The hull is built from a list of measured and predicted phases of these elements, in the same method. Most of those were relaxed by a learned potential and then loosely by DFT, which in a few left the potential's cell as it was.", "The formation energy leaves out zero-point energy, which matters with so much hydrogen, and in our tests those of compounds rich in N–H bonds lay 0.06 to 0.19 eV per atom below their measured enthalpies.", "The cohesive energy is relative to free atoms, and not to free molecules.", "An organic compound can lie far above the hull and still keep, since its bonds change only over high barriers.", "The groups are judged by their atoms' distances, and leave out bonds to metals.", "A label such as C1 counts that element's sites, in the structure's order.", "The formation energy is relative to graphite, H₂ molecules, O₂ molecules, N₂ molecules and F₂ molecules.", "Our list of phases has no other structure of this formula, so none was compared.", "In a crystal of molecules, the gap in r²SCAN+rVV10 was typically 35 to 45% narrower than by G₀W₀ in our tests."], "structure": {"cell": {"a": 5.343, "b": 9.145, "c": 10.964, "alpha": 83.53, "beta": 81.04, "gamma": 81.44}, "sites": [["C", "2i", 0.0197, 0.1294, 0.1363], ["C", "2i", 0.0406, 0.1992, 0.3374], ["C", "2i", 0.0561, 0.4217, 0.7895], ["C", "2i", 0.0678, 0.3635, 0.6756], ["C", "2i", 0.0877, 0.7764, 0.4595], ["C", "2i", 0.0936, 0.2627, 0.4431], ["C", "2i", 0.1135, 0.7287, 0.3395], ["C", "2i", 0.1335, 0.61, 0.1143], ["C", "2i", 0.1393, 0.2009, 0.2117], ["C", "2i", 0.171, 0.8755, 0.6182], ["C", "2i", 0.1932, 0.9429, 0.8161], ["C", "2i", 0.2754, 0.357, 0.4601], ["C", "2i", 0.2925, 0.9473, 0.691], ["C", "2i", 0.3042, 0.7613, 0.2413], ["C", "2i", 0.3095, 0.7009, 0.1319], ["H", "2i", 0.0907, 0.1313, 0.0382], ["H", "2i", 0.1499, 0.5653, 0.0256], ["H", "2i", 0.1942, 0.4936, 0.7996], ["H", "2i", 0.285, 0.9946, 0.8784], ["H", "2i", 0.3022, 0.2578, 0.1749], ["H", "2i", 0.3735, 0.4717, 0.5932], ["H", "2i", 0.4456, 0.8305, 0.2516], ["H", "2i", 0.4592, 0.9998, 0.6517], ["O", "2i", 0.247, 0.8622, 0.4934], ["O", "2i", 0.442, 0.4008, 0.3772], ["N", "2i", 0.2514, 0.3988, 0.5783], ["F", "2i", 0.4942, 0.7299, 0.0367]], "relaxed_in": "r²SCAN+rVV10", "before_relaxation": {"source": "a measured one from the Crystallography Open Database", "space_group": "P-1", "cell": {"a": 5.468, "b": 9.379, "c": 11.193, "alpha": 84.62, "beta": 79.86, "gamma": 82.83}, "sites": [["C", "2i", 0.0335, 0.1262, 0.147], ["C", "2i", 0.0417, 0.2018, 0.3424], ["C", "2i", 0.0516, 0.4204, 0.79], ["C", "2i", 0.0646, 0.3651, 0.6772], ["C", "2i", 0.0854, 0.7725, 0.4569], ["C", "2i", 0.0922, 0.2662, 0.4473], ["C", "2i", 0.1133, 0.7254, 0.3384], ["C", "2i", 0.1324, 0.6138, 0.115], ["C", "2i", 0.1431, 0.1998, 0.2199], ["C", "2i", 0.1633, 0.8735, 0.6133], ["C", "2i", 0.1705, 0.9476, 0.8058], ["C", "2i", 0.2762, 0.3596, 0.4632], ["C", "2i", 0.2758, 0.9473, 0.6849], ["C", "2i", 0.2982, 0.7595, 0.2404], ["C", "2i", 0.3034, 0.7035, 0.1333], ["H", "2i", 0.0974, 0.1259, 0.0643], ["H", "2i", 0.1421, 0.5773, 0.0397], ["H", "2i", 0.1678, 0.4805, 0.8008], ["H", "2i", 0.2379, 0.9986, 0.8572], ["H", "2i", 0.2824, 0.2473, 0.1879], ["H", "2i", 0.303, 0.466, 0.585], ["H", "2i", 0.4158, 0.8199, 0.2489], ["H", "2i", 0.4156, 0.9944, 0.6534], ["O", "2i", 0.2452, 0.8584, 0.4902], ["O", "2i", 0.4376, 0.402, 0.3811], ["N", "2i", 0.2473, 0.4004, 0.5803], ["F", "2i", 0.4835, 0.7341, 0.0369]]}}, "values": {"formation_energy_eV_per_atom": -0.204, "energy_above_hull_meV_per_atom": 247, "cohesive_energy_eV_per_atom": 5.6, "band_gap_eV": 2.57, "gap_is_direct": false, "least_direct_gap_eV": 2.77, "density_g_per_cm3": 1.61, "volume_Å3_per_atom": 9.65, "magnetic_order": "none", "covalent_groups_of_non_metals_per_formula_unit": {"C15H8FNO2": 1}, "dimensions_of_bonding": 0, "is_polar": false, "nearest_neighbours_Å": {"H–N": 1.04, "C–H": 1.08, "C–O": 1.24, "C–F": 1.35, "C–C": 1.37, "C–N": 1.37}, "neighbours": {"C1, C3, C8, C9, C11, C13 and C14": "1 H at 1.08 Å and 2 C at 1.37 to 1.40 Å (C–C–C 116 to 122°)", "C2, C6 and C7": "3 C at 1.38 to 1.44 Å", "C4": "1 N at 1.38 Å and 2 C at 1.40 and 1.41 Å", "C5 and C10": "1 O at 1.36 to 1.38 Å and 2 C at 1.38 to 1.41 Å", "C12": "1 O at 1.24 Å, 1 N at 1.37 Å and 1 C at 1.44 Å", "C15": "1 F at 1.35 Å and 2 C at 1.37 and 1.39 Å", "H1, H2, H3, H4, H5, H7 and H8": "1 C at 1.08 Å", "H6": "1 N at 1.04 Å, facing 1 O at 1.72 Å (N–H···O 176°)", "O1": "2 C at 1.36 and 1.38 Å (106° apart)", "O2": "1 C at 1.24 Å", "N": "1 H at 1.04 Å and 2 C at 1.37 and 1.38 Å (C–N–C 126°)", "F": "1 C at 1.35 Å"}, "lowest_mixture_of_other_formulas": [{"formula": "C", "share_of_atoms": 0.556}, {"formula": "H2O", "space_group": "R-3", "share_of_atoms": 0.222, "formation_energy_eV_per_atom": -1.067, "structure_is_from": "the Materials Project"}, {"formula": "NH4F", "space_group": "P-43m", "share_of_atoms": 0.222, "formation_energy_eV_per_atom": -0.962, "structure_is_from": "our own calculations"}], "energy_above_that_mixture_meV_per_atom": 247}, "measured": ["The calculation began from the structure of COD 7155125 (Ali et al., Organic & biomolecular chemistry, 2016, doi:10.1039/c6ob01029f)."], "notes_on_the_results": {"notes": ["DFT reaches this structure both by itself and after a learned potential has taken the relaxation's first steps. No distortion of lower symmetry was looked for, except any that an order of spins or orbitals brings, so the crystal may be unstable against one.", "Its volume ends 7% smaller than in the measured structure from which it began. The calculation leaves out thermal and zero-point expansion.", "The strongest bonds, judged by their lengths, form separate C₁₅H₈O₂NF groups, and the shortest contact between those is H–O at 1.72 Å. Between atoms other than H it is O–N at 2.76 Å.", "The NH₄F in the mixture lies 11 meV per atom below a measured form, which is in space group P6_3mc (COD 2107259).", "No moments survive from a start with parallel spins.", "The band gap is indirect, from the zone-boundary point k = (0, 0.5, 0) to the zone-boundary point k = (0.5, 0, 0.5). The least direct gap lies at a point near k = (0.43, 0.26, 0.13). Here k is in the reciprocal axes of the conventional cell."]}, "run_times": {"relaxation_and_ground_state": ["The learned potential PET-MAD, first guess at the structure, which DFT may not use (54 atoms): 39 s on 4 vCPUs (AMD EPYC).", "r²SCAN+rVV10 single point, 2 runs (54 atoms, 16 k-points, spin-polarised): 13 to 14 s each on 16 vCPUs (AMD EPYC).", "r²SCAN+rVV10 relaxation, 5 runs (54 atoms): from 10 s (20 k-points, 2 steps) to 35 s (16 k-points, 15 steps) on 16 vCPUs (AMD EPYC), summing to 1.9 min.", "r²SCAN+rVV10 single point with band energies, 3 runs (54 atoms, 20 k-points): from 14 s (bands at 59 k-points) to 20 s (bands at 81 k-points) on 16 vCPUs (AMD EPYC), summing to 51 s.", "Together these used 53 vCPU-minutes."]}}